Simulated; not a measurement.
{"fragment": "H", "formula": "H", "covered_by": "Si*, 28 in the cell, or 15.4 a nm²", "face": "C54-TiSi₂(111)", "about": "Part of a network of reactions for the thermal atomic layer deposition of TiSi2 on itself. The slab was cut from the crystal at rev-vdW-DF2's lattice (a = 4.805, b = 8.267, c = 8.541 Å), and is 6.9 Å thick, with its lowest 42% of atoms held and Si outermost. In rev-vdW-DF2 it had the lowest surface energy of 26 endings of 9 low-index faces that aren't polar, each in its smallest cell, at chemical potentials midway between those of the film's equilibria with its two neighbouring solids. In rev-vdW-DF2's tests of this slab with Cl, CO and an adatom, a finer k-mesh than the energies' moved an energy of adsorption by up to 0.01 eV (1.1%), a wider cell (where the site was the same) by 0.006 eV (0.5%), and more held layers by 0.04 eV (3.5%), where the percentages are of those energies' mean size. The film is taken to be this form of the crystal, though it may grow in another, or be amorphous.", "method": "Plane-wave PAW DFT in our DFT code. rev-vdW-DF2 made the structures and vibrations, from starts that learned potentials proposed, and r²SCAN+rVV10, optB88-vdW and RPBE are single points on those structures. optB88-vdW is close kin to rev-vdW-DF2, so their agreement shows little. RPBE has no dispersion, so it binds large fragments too weakly, to the slab and to each other. A star marks what is adsorbed. Energies are electronic, with no zero-point energy unless they say so. PET-MAD ran with D3 dispersion. The slab is Ti32Si64, with its lowest 40 atoms held, in a cell of 1.82 nm² by 25 Å, with a dipole correction. Its k-mesh is 2×2 shifted for structures and 2×2 shifted for energies, which are extrapolated from a Gaussian smearing of 0.2 eV. Each energy had a search for lower electronic states. rev-vdW-DF2's also tested for a magnet, and the other methods have spin only where it found one. In a bond or a structure the slab's atoms are marked (s) and the layer's (l), and z is from the slab's highest atom under the layer alone. Atoms count as bonded within 1.22 times the sum of their covalent radii plus 0.1 Å, and hollows of different stacking aren't told apart. Wavenumbers are with the slab held still, so by the reduced mass the stretch of a bond to one of its atoms is too low, by up to about half where that atom is much the lighter. The layer is held still too, so the stretch of a heavy atom's bond to one of its light atoms can be several times too low. The layer serves as the surface. Its atoms stay near their places in the lowest arrangement found in which all touch the slab, and none of the slab's moves by over about 1.8 Å. Each energy is taken against that layer alone. Whatever the equation names is added to the whole layer. Whether such a layer would form, or last at a process's temperature, isn't tested here.", "the_layer_alone_in_rev-vdW-DF2": {"copies_by_their_bonds": {"Si to 2 Si and 1 Ti": 12, "Si to 1 Si": 6, "Si to 4 Si and 2 Ti": 6, "Si to 3 Si and 1 Ti": 2, "Si to 1 Si and 1 Ti": 1, "Si to 3 Si and 2 Ti": 1}, "contacts_of_bonding_length_between_copies": {"Si–Si": 46}, "it_rebuilds_the_face": "It moves atoms of the slab by up to about 1.2 Å."}, "known_errors": ["Against 9 binding energies of H, O and small molecules on Ru, Rh and Ir, derived from measurements, the mean absolute error was 0.33 eV (29% of the mean size) in rev-vdW-DF2, 0.49 (43%) in r²SCAN+rVV10, 0.33 (29%) in optB88-vdW and 0.29 (25%) in RPBE. In rev-vdW-DF2, all of them were too strong. RPBE's error is mostly that of NH₃ and two alkanes, which it binds too weakly or not at all. In rev-vdW-DF2, 7 differences between them of over 0.2 eV (0.61 on average) were 25% off, and 100% had the right sign. So rev-vdW-DF2 missed our pass mark (0.2 eV and 25%, with differences under 50% off and 85% right in sign). Trends between faces are barely tested. No measured case had a halogen, a precursor or a large ligand, or was on Mo or a compound.", "That check is of clean faces. Among spectators only two values were checked, water's binding among O on Ru and CO's barrier to burning among O on Rh (with 0.44 of a layer, against the measured 0.5), and the mean absolute error was 0.18 eV (20% of the mean size) in rev-vdW-DF2, 0.33 (37%) in r²SCAN+rVV10, 0.18 (21%) in optB88-vdW and 0.27 (30%) in RPBE. These are too few for a pass.", "A lower arrangement may exist. A fragment that is no step's reactant has seldom had such a start.", "Of 161 random states and tops on covered faces, a search twice as long from another seed found one lower by over 0.1 eV for 29 (18%), by 1.12 eV at most, and only a higher one for 25. It found one for 1 of the 2 that had none.", "In 14 random cases with no spin in the narrower cells, VASP's r²SCAN+rVV10 gave the saddles' heights over their two ends within 0.008 eV of this program's on average (1.0% of their mean size), and 0.04 eV at worst."], "search": "The learned potential PET-MAD relaxed 32 starts. Another learned potential relaxed the lowest again, with more starts. DFT relaxed 4 of the proposed structures.", "reaction": "0.5 H2(g) → H*", "its_energy_eV": {"covered": {"rev-vdW-DF2": -0.45, "r²SCAN+rVV10": -0.52, "optB88-vdW": -0.73, "RPBE": -0.29, "range": "0.44 eV, 88% of their mean size (0.28 eV without RPBE)", "signs": "agree"}, "clean": {"rev-vdW-DF2": -0.26, "r²SCAN+rVV10": -0.31, "optB88-vdW": -0.25, "RPBE": -0.13}}, "rise_from_the_clean_face_eV": {"rev-vdW-DF2": -0.19, "r²SCAN+rVV10": -0.21, "optB88-vdW": -0.48, "RPBE": -0.17, "range": "0.31 eV, 118% of their mean size (0.29 eV without RPBE)", "signs": "agree"}, "in_rev-vdW-DF2": {"bonded": "H to 1 Si", "bonded_on_the_clean_face": "H to 1 Si and 1 Ti", "bonds_to_the_slab_Å": {"H1–Si(l)": [1.5]}, "bader_charge_e": -0.62, "work_function_eV": {"the_layer_alone": 4.82, "with_it": 4.79}, "wavenumbers_cm-1": "463 544 2035", "structure_Å": "H1 0.00 0.00 3.25; Si(l) 0.49 0.29 1.86"}, "notes": ["Some of the clean face's values are from a cell of another width."], "doubts": ["Some of these results are doubtful; see the notes after them."], "notes_on_the_results": {"doubts": ["H* moves distant atoms of the slab or the layer by up to 0.49 Å, so its energy may include a change of the face itself.", "The layer itself may not last. In rev-vdW-DF2 a structure of it in which a copy rose out of contact with the slab lay 0.18 eV lower, and was set aside."]}, "run_times": ["a search for a fragment's layers with the learned potential PET-MAD (136 atoms): 6,369 s on 16 vCPUs (AMD EPYC).", "anneals by molecular dynamics, and relaxations with a learned potential, and not DFT (124 atoms): 73 s on one shared H100.", "relaxations with a learned potential, and not DFT, 2 runs (124 to 125 atoms): 2 to 5 s each on one shared H100.", "rev-vdW-DF2 relaxation of a slab in our DFT code, 9 runs (124 to 125 atoms): 101 to 505 s each on 16 vCPUs (AMD EPYC, Intel Xeon).", "rev-vdW-DF2 single point on a slab in our DFT code, with a search for lower electronic states, 4 runs (124 to 125 atoms): 28 to 647 s each on 16 vCPUs (AMD EPYC, Intel Xeon).", "a search for a fragment's poses with the learned potential PET-MAD (125 atoms): 115 s on 16 vCPUs (AMD EPYC).", "r²SCAN+rVV10 single point on a slab in our DFT code, with a search for lower electronic states, 2 runs (124 to 125 atoms): 117 to 162 s each on 16 vCPUs (AMD EPYC).", "optB88-vdW single point on a slab in our DFT code, with a search for lower electronic states, 2 runs (124 to 125 atoms): 37 to 53 s each on 16 vCPUs (AMD EPYC).", "RPBE single point on a slab in our DFT code, with a search for lower electronic states, 2 runs (124 to 125 atoms): 34 to 40 s each on 16 vCPUs (AMD EPYC, Intel Xeon).", "rev-vdW-DF2 force constants of an adsorbate by finite differences in our DFT code (125 atoms): 107 s on 16 vCPUs (AMD EPYC)."]}